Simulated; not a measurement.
{"formula": "YFePdGe2", "space_group": "I-4m2", "property": "Bader charges", "method": {"name": "r²SCAN, with Bader's analysis of the density", "program": "our DFT code", "known_error": "In our tests on over 100 crystals, our DFT code's and VASP's mean charges of an element differed by 0.01 e in the median, and by about 0.3 e at most, in perchlorates, where our DFT code's match a calculation with all the electrons."}, "notes": ["A Bader charge is not an oxidation state: in a salt it's usually smaller, and in an alloy it also counts how the atoms share the space.", "Our own script averages the atoms' charges, and gives any maximum of the density on a bond between two like atoms of a non-metal or metalloid to those atoms.", "Electrons between the atoms, as in an electride, count as an atom's unless the density has a maximum there.", "The remaining notes are on the crystal's structure and ground state.", "r²SCAN puts the magnetic metals Cr, Fe and Co too low in energy beside many of their compounds, so one that has been made can seem unstable, most of all where that element is among its competing phases.", "r²SCAN can give a metal moments that are too large, or that the real one lacks, and can choose the wrong order."], "caution": "The crystal's structure or ground state is in some doubt; see the notes after the results.", "structure": {"cell": {"a": 4.116, "c": 10.39}, "sites": [["Y", "2a", 0, 0, 0], ["Fe", "2c", 0, 0.5, 0.25], ["Pd", "2d", 0, 0.5, 0.75], ["Ge", "4e", 0, 0, 0.3814]], "relaxed_in": "r²SCAN", "starting_structure": "a calculated one from the Open Quantum Materials Database"}, "values": {"mean_charges_e": {"Y": 1.74, "Fe": 0.29, "Pd": -0.79, "Ge": -0.61}, "mean_basin_volumes_Å3": {"Y": 15.8, "Fe": 13.6, "Pd": 19.6, "Ge": 19.5}}, "ground_state": {"method": "r²SCAN", "program": "our DFT code", "energy_above_hull_meV_per_atom": 36, "magnetic_order": "antiferromagnetic"}, "notes_on_the_results": {"notes": ["The remaining notes are on the crystal's structure and ground state.", "In its magnetic order, a distortion strains the crystal by up to 0.4%, which is averaged out in the structure that is given."]}, "run_times": {"this_property": ["Our DFT code, r²SCAN single point with Bader charges (10 atoms, 560 k-points, spin-polarised): 59 s on 16 vCPUs (AMD EPYC)."]}}